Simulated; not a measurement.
{"formula": "Sr2NiNbO6", "space_group": "I4/m", "property": "electric field gradients and quadrupole couplings", "method": {"name": "r²SCAN+U (U = 2.4 eV on Ni)", "program": "our DFT code", "known_error": "In our tests on 74 crystals, none a known magnet or with a U, 83 quadrupole couplings lay typically 10% from the measured ones, but small ones can be far off, and in four salts with nearly degenerate d orbitals Fe's Mössbauer splittings were mostly 1.6 to 3 times too large."}, "notes": ["The gradients are for atoms at rest. Vzz is the tensor's principal value of largest size. A coupling is the size of eQVzz/h, for the isotope's tabulated quadrupole moment Q (Stone, IAEA, INDC(NDS)-0833, 2021). A site's number counts its element's sites in the structure's order.", "The gradient at Ni is less sure than the known error says. In our repeats of gradients over 0.3 × 10²¹ V/m² that passed our other checks, our DFT code's and VASP's sizes differed by over a quarter at 17 of 48 sites of Ni and 12 of 44 of Ir, against 4% of all others.", "The gradients are those of the magnetic state, whose order, uneven filling of the orbitals or slight distortion can give a site a gradient or an asymmetry that the structure's symmetry forbids. Where it makes a site's atoms differ, the largest is given. An NQR line leaves out the hyperfine field of that order, which would split it.", "The remaining notes are on the crystal's structure and ground state.", "r²SCAN+U can choose the wrong magnetic order, or give one to a crystal that really has none."], "caution": "Some of these results are doubtful; see the notes after them.", "structure": {"cell": {"a": 5.453, "c": 8.112}, "sites": [["Sr", "4d", 0, 0.5, 0.25], ["Ni", "2a", 0, 0, 0], ["Nb", "2b", 0, 0, 0.5], ["O", "4e", 0, 0, 0.2571], ["O", "8h", 0.2145, 0.2768, 0]], "relaxed_in": "r²SCAN+U (U = 2.4 eV on Ni)", "starting_structure": "a calculated one, made by putting other elements into a structure from the Materials Project or the Crystallography Open Database and relaxing it with the learned potential PET-OMat"}, "values": {"sites": {"Sr": {"Vzz_1e21_V_per_m2": -1.66, "asymmetry": 0.0, "isotope": "87Sr", "quadrupole_coupling_size_MHz": 12.2, "highest_NQR_line_MHz": 2.04}, "Ni": {"Vzz_1e21_V_per_m2": -4.51, "asymmetry": 0.0, "isotope": "61Ni", "quadrupole_coupling_size_MHz": 17.7, "highest_NQR_line_MHz": 8.83}, "Nb": {"Vzz_1e21_V_per_m2": -4.52, "asymmetry": 0.0, "Vzz_axis": "along c (towards a neighbouring O)", "isotope": "93Nb", "quadrupole_coupling_size_MHz": 35.0, "highest_NQR_line_MHz": 5.83}, "O1": {"Vzz_1e21_V_per_m2": 3.3, "asymmetry": 0.0, "isotope": "17O", "quadrupole_coupling_size_MHz": 2.04, "highest_NQR_line_MHz": 0.613}, "O2": {"Vzz_1e21_V_per_m2": 8.18, "asymmetry": 0.01, "isotope": "17O", "quadrupole_coupling_size_MHz": 5.07, "highest_NQR_line_MHz": 1.52}}}, "ground_state": {"method": "r²SCAN+U", "program": "our DFT code", "energy_above_hull_meV_per_atom": 8, "magnetic_order": "ferromagnetic", "kind_of_order_is_decided_in_this_method": false}, "notes_on_the_results": {"notes": ["By Löwdin's projections, Nb's d orbitals hold 3.16 electrons, and dxy + dx²−y² − (dxz + dyz)/2 − dz² is −0.02, with z along the axis of Vzz. These counts move charge from anions to cations, so they compare only between sites with like neighbours, and to about 0.03 electron. A positive imbalance makes Vzz more positive, but uneven p orbitals, which aren't counted, often outweigh it.", "At Sr, Ni, O1 and O2, a coarser mesh of k-points may change the gradient by up to a quarter, or by 0.04 × 10²¹ V/m² where it is small.", "The remaining notes are on the crystal's structure and ground state.", "The magnetic order is undecided, since the lowest states are too close to rank with confidence.", "The Ni ions lie on a symmetry axis and, by a rough count from the net moment, may have their d level partly filled, and no run started from a Jahn–Teller distortion that alternates from ion to ion. So r²SCAN+U could have missed a gap that needs such a distortion, or an order of the orbitals or charges.", "The electrons with a U may settle in several states, and this is the lowest that a search found in this cell.", "The crystal comes out as a metal with its U, which suits insulators: a U favours moments, and an order of charges or orbitals that would open a gap can be missed."]}, "run_times": {"this_property": ["Our DFT code, r²SCAN+U single point with electric field gradients, 2 runs (10 atoms, spin-polarised): 45 s (12×12×12 k-mesh) and 70 s (15×15×15 k-mesh) on 16 vCPUs (AMD EPYC).", "Our DFT code, r²SCAN+U single point (10 atoms, 1,024 k-points, spin-polarised): 47 s on 16 vCPUs (AMD EPYC).", "Together these used 43 vCPU-minutes."]}}